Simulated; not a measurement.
{"formula": "Sr", "space_group": "Fm-3m", "property": "the elastic constants, and the bulk, shear and Young's moduli", "method": {"name": "small strains, starting from the crystal as relaxed in PBEsol", "program": "our DFT code", "run_in": "PBEsol", "as_run": ["Our DFT code strained the relaxed crystal, in PBEsol."], "in_general": "The cell is strained slightly along each independent direction, its atoms are relaxed, and the elastic constants are read from the stresses, in the ground state's own method and magnetic order. The moduli are Hill's means for a dense polycrystal at 0 K. They say how a perfect crystal gives at first, and nothing of when it yields or breaks. Our DFT code, VASP or ABINIT gives the forces and stresses, and our own scripts fit the constants to them. Outside our DFT code they also relax the atoms, and they correct VASP's stress for its cutoff."}, "notes": ["Our DFT code strained the relaxed crystal, in PBEsol."], "caution": "Some of these results are doubtful; see the notes after them.", "structure": {"cell": {"a": 5.92}, "sites": [["Sr", "4a", 0, 0, 0]], "relaxed_in": "PBEsol", "starting_structure": "a measured one from the Crystallography Open Database"}, "values": {"bulk_modulus_in_GPa": 13, "shear_modulus_in_GPa": 7, "Young's_modulus_in_GPa": 18}, "notes_on_the_results": {"notes": ["Elastic constants in GPa (atoms relaxed under strains of about 2%): C₁₁ = 15.5, C₁₂ = 11.2, C₄₄ = 15.4.", "A polycrystal, by Hill's mean: bulk modulus 12.6 GPa, shear modulus 7.3 GPa, Young's modulus 18.3 GPa, Poisson's ratio 0.26. The crystal is so anisotropic that the mean is only a rough guide, since Reuss's and Voigt's bounds put the shear modulus between 4.5 and 10.1 GPa."]}, "run_times": {"this_calculation": ["Our DFT code, PBEsol relaxation in a fixed cell for the elastic constants, 2 runs (1 atom, 20×20×20 k-mesh, 1 step): 6 to 15 s each on 4 vCPUs."]}}